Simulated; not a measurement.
{"material": "amorphous In₆Te₇₆Se₁₈", "family": "selector and phase-change alloys", "design": {"base": "Te", "second": "In", "second_percent": 6, "third": "Se", "third_percent": 18, "fourth": null, "fourth_percent": 0}, "nominal_atomic_percent": {"In": 6.0, "Se": 18.0, "Te": 76.0}, "method": "A learned potential (a NEP) made 4 melts of about 100 atoms at 1400 K. The DFT code then cooled them on r²SCAN+rVV10's own forces, from 1200 to 300 K at 14 K/ps under 0.3 GPa, at Γ, with large-core PAW datasets, a cutoff of 300 eV, a smearing of 0.15 eV, steps of 10 fs and a loose convergence of the electrons. It then relaxed the atoms and the volume at 0 K, with its usual datasets. The load was chosen to bring six trial glasses near their measured densities when a learned potential cooled them. So fast a quench leaves more disorder than a real glass has, and the composition may really crystallise or unmix. The DFT code calculated the cells in r²SCAN+rVV10 at Γ, without spin. A cell counts as relaxed if no force is over 0.15 eV/Å. A learned potential proposes how the ions follow a strain or a field, and directions in which it slides are pinned. That can leave one cell's modulus a fifth too high. The moduli are Voigt's averages, an upper bound. Neighbours are counted within 0.4 Å of the sum of their covalent radii but not across four-membered rings, and their means are over the atoms. The mean bond length averages each kind of bond's median. The formation energy is from the elements' crystals, in the same build and at the same cutoff but on their own k-meshes, with no correction. The electrons' responses are plain r²SCAN's. ε∞ and the Born charges are by perturbation theory, on a shifted 2×2×2 mesh. The spectrum is the DFT code's, of independent electrons on a 2×2×2 mesh, with the empty bands raised by HSE06's shift. Tauc's line is fitted where α is 100,000 to 400,000 per cm. The index is at 1550 nm, from that spectrum alone. The index leaves out the defects' absorption, below the Tauc gap or under 0.25 eV in r²SCAN. A nearly gapless cell's index can be a fifth from the others'. The gap between a cell's HSE06 levels is left out where its gap at Γ in r²SCAN+rVV10 is under 0.25 eV, as such a cell may have a lower state with spin. In plain r²SCAN the mean gap of the cells whose HSE06 gaps are given is 0.70 eV at Γ, but 0.53 eV on the spectrum's mesh, so a gap at Γ can overstate a cell's band gap.", "check_against_measurements": "None of these values has been checked against measurements.", "density_g_per_cm3": {"mean": 5.533, "standard_error": 0.045, "cells": 4}, "youngs_modulus_gpa": null, "refractive_index": {"mean": 4.446, "standard_error": 0.088, "cells": 4}, "static_dielectric_constant": {"mean": 31.52, "standard_error": 2.122, "cells": 3}, "tauc_gap_ev": {"mean": 0.625, "standard_error": 0.042, "cells": 4}, "mean_coordination": {"mean": 2.385, "standard_error": 0.059, "cells": 4}, "mean_bond_length_angstrom": {"mean": 2.756, "standard_error": 0.011, "cells": 4}, "formation_energy_ev_per_atom": {"mean": 0.026, "standard_error": 0.003, "cells": 4}, "reuss_lower_bound_on_youngs_modulus_gpa": null, "neighbours": {"In": {"Se": {"number": 1.958, "median_distance_angstrom": 2.626}, "Te": {"number": 2.25, "median_distance_angstrom": 2.869}}, "Se": {"In": {"number": 0.653, "median_distance_angstrom": 2.626}, "Se": {"number": 0.028, "median_distance_angstrom": 2.376}, "Te": {"number": 1.444, "median_distance_angstrom": 2.588}}, "Te": {"In": {"number": 0.178, "median_distance_angstrom": 2.869}, "Se": {"number": 0.342, "median_distance_angstrom": 2.588}, "Te": {"number": 1.783, "median_distance_angstrom": 2.822}}}, "spectrum": {"note": "Near and below the gap it includes the defect states that so fast a quench leaves. There one cell's transition can dominate, and so coarse a mesh can exaggerate it. Points that those lowest transitions dominate are left out.", "photon_energy_ev": [0.1, 1.1, 1.6, 2.1, 2.6, 3.1, 3.6], "epsilon_2": [0.0, 7.134, 13.3, 17.258, 17.814, 15.71, 12.176]}, "each_cells_hse06_gap_between_levels_at_gamma_ev": [null, 0.956, 1.062, 0.904], "hse06_shift_of_the_spectrum_ev": 0.319, "each_cells_refractive_index": [4.641, 4.603, 4.277, 4.506], "notes_on_the_results": {"why_null": "Values of youngs_modulus_gpa and reuss_lower_bound_on_youngs_modulus_gpa that aren't known to be sound are left out.", "remarks": ["Cell 1 gave no response to a field. Its gap in r²SCAN is under 0.25 eV, at Γ or on a 2×2×2 mesh, which is too narrow for a response to a field.", "HSE06's highest filled and lowest empty levels at Γ may be a defect's.", "HSE06's shift is how much further apart it puts the six levels on each side of the gap, on average, than r²SCAN does.", "Tauc's line is fitted to the cells' mean r²SCAN spectrum of independent electrons, raised by HSE06's shift, where α is 100,000 to 400,000 cm⁻¹.", "The cells that have a spectrum have a mean density of 5.533 g/cm³.", "These cells' mean spectrum absorbs at the index's wavelength (α is about 60,000 cm⁻¹), so that figure is the real part."]}, "run_times": ["melt and quench on a learned NEP in LAMMPS, and an anneal on PET-MAD-S 1.6, of which only 4 hot melts are used here, 6 runs (100 atoms): 696 to 801 s each on 4 vCPUs (Intel Xeon).", "r²SCAN+rVV10 dynamics in the DFT code, for one of a quench's four stages, 16 runs (100 atoms): 189 to 259 s each on one H100.", "r²SCAN+rVV10 relaxation, 4 runs (100 atoms): 301 to 575 s each on 8 vCPUs (AMD EPYC, Intel Xeon).", "r²SCAN optical spectrum and HSE06 levels in the DFT code, 4 runs (100 atoms): 132 to 189 s each on 16 vCPUs (AMD EPYC).", "r²SCAN+rVV10 elastic constants in the DFT code, with the ions' moves proposed by the learned potential PET-MAD-S 1.6, 4 runs (100 atoms): 236 to 616 s each on 16 vCPUs (AMD EPYC, Intel Xeon).", "r²SCAN response to a field in the DFT code, 3 runs (100 atoms): 28 to 42 s each on one H100.", "r²SCAN+rVV10 force constants in the DFT code, along moves proposed by the learned potential PET-MAD-S 1.6, 3 runs (100 atoms): 153 to 292 s each on 16 vCPUs (AMD EPYC, Intel Xeon)."]}